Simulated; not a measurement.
{"formula": "Ta4MnGe", "space_group": "P4/mcc", "property": "plasma frequency and Fermi velocity", "method": {"name": "r²SCAN", "program": "The DFT code and BoltzTraP2 26.3.1", "known_error": "In our tests on 28 metals, its plasma frequencies missed the measured ones by 13% in the median and were mostly too high, most of all in the magnets Fe and FeSn, at 1.7 and 2.6 times the measured."}, "notes": ["BoltzTraP2 interpolated the bands from 2366 irreducible k-points. The sums over the Fermi surface are at 300 K, without spin–orbit coupling. The plasma frequency is Drude's, unscreened. All electrons are taken to have one mean free path λ, which isn't calculated. Correlations that make electrons heavier are left out.", "These are the figures of the magnetic order that is given, and can change much with that order.", "The remaining notes are on the crystal's structure and ground state.", "r²SCAN can give a metal moments that are too large, or that the real one lacks, and can choose the wrong order."], "values": {"plasma_frequency_eV": 1.72, "rms_fermi_velocity_1e5_m_per_s": 1.66, "resistivity_times_mean_free_path_1e-16_ohm_m2": 30.8, "lowest_plasma_frequency_eV": 1.7, "highest_plasma_frequency_eV": 1.75, "resistivity_times_mean_free_path_along_best_axis_1e-16_ohm_m2": 29.9, "resistivity_times_mean_free_path_along_worst_axis_1e-16_ohm_m2": 32.9}, "structure": {"cell": {"a": 6.248, "c": 5.104}, "sites": [["Ta", "8m", 0.1491, 0.3309, 0], ["Mn", "2a", 0, 0, 0.25], ["Ge", "2c", 0.5, 0.5, 0.25]], "relaxed_in": "r²SCAN", "starting_structure": "a calculated one from the Alexandria database"}, "ground_state": {"method": "r²SCAN", "program": "dft", "energy_above_hull_meV_per_atom": 83, "magnetic_order": "antiferromagnetic"}, "notes_on_the_results": {"notes": ["The plasma frequency is 1.70 eV in the ab plane and 1.75 along c, with a root mean square of 1.72. On their own k-mesh, these sums have 0.68 states per eV and atom at the Fermi level.", "The resistivity times λ is 29.9 × 10⁻¹⁶ Ω m² in the ab plane and 32.9 along c, with a harmonic mean of 30.8."]}, "run_times": {"this_property": ["r²SCAN single point with band energies, 20 runs (24 atoms, 216 k-points, spin-polarised): from 33 s (bands at 30 k-points) to 3.5 min (bands at 320 k-points) on 16 vCPUs, summing to 37 min.", "BoltzTraP2, band interpolation and Boltzmann transport, 6 runs (24 atoms, 20 bands): from 3 s (30 irreducible k-points) to 45 s (2,366 irreducible k-points) on 4 vCPUs (Intel Xeon), summing to 69 s.", "Together these used 10 vCPU-hours."]}}